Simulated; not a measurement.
{"formula": "CsHgCo2Br8", "space_group": "R-3", "property": "electric field gradients and quadrupole couplings", "method": {"name": "r²SCAN+U+rVV10 (U = 2.3 eV on Co)", "program": "dft", "known_error": "These runs use the DFT code's usual PAW data, as the ground state did."}, "notes": ["The gradients are for atoms at rest. Vzz is the tensor's principal value of largest size. A coupling is the size of eQVzz/h, for the isotope's tabulated quadrupole moment Q (Stone, IAEA, INDC(NDS)-0833, 2021). A site's number counts its element's sites in the structure's order.", "Spin–orbit coupling is left out, which can move the gradients at and beside Hg. In our tests it moved some heavy elements' by next to nothing, and Bi's in Bi₂Se₃ by over half.", "We haven't compared a gradient at Hg with measurement, so the known error doesn't cover it.", "The remaining notes are on the crystal's structure and ground state.", "r²SCAN+U+rVV10 can choose the wrong magnetic order, or give one to a crystal that really has none."], "caution": "Some of these results are doubtful; see the notes after them.", "structure": {"cell": {"a": 6.658, "c": 28.684}, "sites": [["Cs", "3a", 0, 0, 0], ["Hg", "3b", 0, 0, 0.5], ["Co", "6c", 0, 0, 0.2485], ["Br", "6c", 0, 0, 0.3311], ["Br", "18f", -0.0179, 0.3315, 0.4434]], "relaxed_in": "r²SCAN+U+rVV10 (U = 2.3 eV on Co)", "starting_structure": "a calculated one from the Alexandria database"}, "values": {"sites": {"Cs": {"Vzz_1e21_V_per_m2": 0.97, "asymmetry": 0.12, "isotope": "133Cs", "quadrupole_coupling_size_MHz": 0.081, "highest_NQR_line_MHz": 0.017}, "Hg": {"Vzz_1e21_V_per_m2": -1.88, "asymmetry": 0.12, "Vzz_axis": "along c", "isotope": "201Hg", "quadrupole_coupling_size_MHz": 17.6, "highest_NQR_line_MHz": 8.81}, "Co": {"Vzz_1e21_V_per_m2": 0.8, "asymmetry": 0.38, "isotope": "59Co", "quadrupole_coupling_size_MHz": 8.12, "highest_NQR_line_MHz": 1.71}, "Br1": {"Vzz_1e21_V_per_m2": 13.8, "asymmetry": 0.19, "isotope": "79Br", "quadrupole_coupling_size_MHz": 103, "highest_NQR_line_MHz": 51.7}, "Br2": {"Vzz_1e21_V_per_m2": 23.8, "asymmetry": 0.99, "isotope": "79Br", "quadrupole_coupling_size_MHz": 178, "highest_NQR_line_MHz": 102}}}, "ground_state": {"method": "r²SCAN+U+rVV10", "program": "dft", "energy_above_hull_meV_per_atom": 95, "magnetic_order": "antiferromagnetic"}, "notes_on_the_results": {"notes": ["At Cs, Co, Br1 and Br2, a coarser mesh of k-points may change the gradient by up to a quarter, or by 0.04 × 10²¹ V/m² where it is small.", "The gradients are those of the magnetic state, whose order, uneven filling of the orbitals or slight distortion can give a site a gradient or an asymmetry that the structure's symmetry forbids. Where it makes a site's atoms differ, the largest is given. Vzz runs from +22.9 to +23.8 at Br2. An NQR line leaves out the hyperfine field of that order, which would split it.", "Where the asymmetry is near 1, Vzz's sign and axis say little.", "The remaining notes are on the crystal's structure and ground state.", "The electrons with a U may settle in several states, and this is the lowest that a search found in this cell.", "The ground state's Fermi level lies about 0.1 eV below a gap of about 2.2 eV, with 2 holes between them for every 24 atoms.", "The crystal comes out as a metal with its U, which suits insulators: a U favours moments, and an order of charges or orbitals that would open a gap can be missed."]}, "run_times": {"this_property": ["r²SCAN+U+rVV10 single point with electric field gradients (24 atoms, 288 k-points, spin-polarised): 9.3 min on 16 vCPUs (Intel Xeon).", "r²SCAN+U+rVV10 single point with electric field gradients on a coarser k-mesh as a check (24 atoms, 128 k-points, spin-polarised): 2.0 min on 16 vCPUs (Intel Xeon).", "Together these used 3.0 vCPU-hours."]}}